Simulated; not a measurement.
{"film": "amorphous Sn–Zn oxide (Sn:Zn = 2:1)", "defect": "one added H", "series": "Added H atoms in amorphous Sn–Zn oxide (Sn:Zn = 2:1), from site to site", "method": "Plane-wave PAW DFT in our DFT code, at the one k-point (¼, ¼, ¼) and at the film's own fixed lattice. r²SCAN found the structures, with the middle of a smooth cutoff at 330 eV in the searches and then at 540 eV. HSE06, DD-PBE0 and HISS are single points at those structures, at 510 eV. DD-PBE0 has 1/ε∞ = 0.261 of exact exchange, by the film's calculated ε∞, and HISS is a double range-separated hybrid. An even number of electrons was relaxed without spin, and then tested for a lower magnetic state in r²SCAN, but in the hybrids only at saddles with a narrow gap. \"HSE06, relaxed\" is no single point, but has each structure converged again in HSE06. At each charge DFT relaxed starting structures about the site, and for a full shell that stayed there a learned potential proposed more. The lowest form at the site was taken, which needn't be the lowest in the cell. Where hops were searched, it then settled, step by step, into any lower minimum that it reaches with its electrons kept, either over less than 0.2 eV or, if that minimum is no hop away, by a way no higher than its lowest hop. Values are for the settled form unless they say otherwise. H was searched throughout one sphere, of radius 3.5 Å about an O, so its forms lie at different places. At +1 it's a hydroxyl. At −1 it was searched as H⁻ on metal, and separately as a hydroxyl beside two electrons that metals trap within 4.2 Å of the H, and a level takes the lower of those in each method unless it says otherwise. That second search mostly began by drawing two metals together as the O between them made way, or by making room for a lone pair on any Sn, Sb or Ge. It had no learned potential, hops or settling, so how fast its form arises is unknown, and charge 0 wasn't started from it. A formation energy has the Fermi level at the conduction edge, counts O from ½O₂ and H from ½H₂ at rest, and has Kumagai and Oba's correction for a charge's images. A level (q/q′) is the Fermi level at which those charges tie. Levels are counted from the same method's conduction edge in the perfect cell, with its atoms at rest, so a negative one is in the gap and a positive one in the band. That edge is at Γ, from a 2×2×2 mesh. Electrons that spread over more than a quarter of the atoms are the band's, and give no value. Atoms' shares and charges, lengths and harmonic wavenumbers are r²SCAN's. A free energy adds the ideal gas and three modes for each atom that comes or goes, and no other change in the film's vibrations or edges. To see whether the glass itself had relaxed, each full shell's form was undone, with any missing O put back in the best of up to 25 holes. A form one hop away wasn't, and may include such a gain. It's the end of one of the lowest few hops, and others may end lower. A metal counts as bonded to O and to H within 2.6 and 2.35 Å for Sn and 2.5 and 2.25 Å for Zn. A bond to O is broken or made if it passes that by 0.15 Å on both sides. Coordinates are in Å from the O, the vacant site, the H or the middle of two H.", "film's_making": "The film is modelled by 6 cubic and periodic cells of 152 atoms, with no surface and no hydrogen of their own. They're fully oxidised (Sn at +4, Zn at +2), so no cation dopes them, and they have no carriers. A learned potential cooled each from a melt, at 30 K/ps from 1,900 to 700 K, at no pressure. Its cations began mixed at random, and cells so small can't show whether they would separate. r²SCAN relaxed the cells to zero pressure, though a cube keeps a shear stress, mostly of 1 to 2 GPa, and aged them: it put a vacancy (neutral, and +2) or a proton at each O, or a hydride beside each metal atom, relaxed, undid that and relaxed again, and kept forms that were over 0.04 eV lower with no O–O or metal–metal bond. A wider search can still find lower ones. A sputtered or ALD film isn't made so, and its structure may differ.", "known_errors": "A random sample of defects was repeated, across some tens of amorphous oxides of In or Sn with various other cations. At the same structures, 34 r²SCAN levels differed in VASP by 0.03 eV, and 70 formation energies by 0.05 (root mean squares; 2 and 4% of the gap). From each method's conduction edge, 136 levels lay on average 0.53 eV higher in r²SCAN than in the RPA with G₀W₀'s edge, and 0.38 higher in HSE06 (20 and 14% of G₀W₀'s gap). DD-PBE0's and HISS's differed from the RPA's by 2 and 4% of it (root mean squares), though their gaps are 19 and 23% wider. None of those was a one-electron level, or that of a hydroxyl's own search. At 16 sites in ten oxides with other cations than In, Ga and Zn, about 50% more starts were added to r²SCAN's search for a hydroxyl at −1. Fourteen kept their energy within 0.05 eV. One came out 0.09 eV higher, and one 0.74 lower, which lowers its level by about a third of r²SCAN's gap. The following tests are of the same methods in amorphous In–Ga–Zn oxides. At 34 sites r²SCAN's search was repeated with twice the effort and another seed. Of their 60 forms, 49 kept their energy within 0.05 eV. Seven came out lower, by up to 0.4 eV (about 30% of r²SCAN's gap), and four higher, by up to 0.75. Forms in five compositions were relaxed again in cells eight times as large, in r²SCAN at the lower cutoff and with no new search. Some bare vacancies then gave their electrons to the band, and fell by 0.4 to 1.5 eV (30% of r²SCAN's gap or more), so the small cell can hold forms that a film wouldn't. They were all three neutral ones whose filled level lay within 0.3 eV of the conduction edge, three of 13 from there to 0.7, and seven of nine at +1 within 0.6, but none of 13 deeper forms. With electrons kept at the defect, 39 levels moved by 0.05 eV (root mean square; 4% of that gap), and 81 formation energies by 0.06, but 20 others, in which more than five atoms move over 0.5 Å, by 0.18 (15%). Those tests were made before the hydroxyl was searched at −1. With about twice the starts its energy stayed within 0.05 eV at 17 of 24 sites, fell at six, by up to 0.3 eV (about 25% of r²SCAN's gap), and rose at one, by 0.4. A site then also starts from the whole cell's other minima, which lowered about one in eight, by a median of 0.3 eV and up to 1.2. Others may be missed by as much. In cells eight times as large, 20 forms with two electrons trapped beside one H were relaxed again too. Five of the nine whose filled level lay over r²SCAN's conduction edge or within 0.3 eV of it gave them to the band, but none of 11 deeper ones. With their electrons kept, their levels moved by 0.05 eV (root mean square; 3% of r²SCAN's gap). With the hydroxyl, 13 r²SCAN levels differed in VASP by 0.02 eV (2% of the gap), and 11 lay on average 0.57 eV over the RPA's, HSE06's 0.36 over, DD-PBE0's 0.04 under and HISS's 0.06 over (19, 12, 1 and 2% of G₀W₀'s gap). The correction for images puts its whole charge at the H, which by a model of two point charges lowers its level by about 0.02 eV.", "lab_check": "Nothing that this method gives for defects in this film has been checked against measurements. Against six measured amorphous oxides with Sn or Mg, HSE06's gaps were on average 31% too narrow, and HISS's and DD-PBE0's 12 and 15% off (root mean squares). What follows is of the same method in oxides of In, Ga and Zn alone. We found no measured thermodynamic level or formation energy of this defect in an amorphous film, so those and their trends with composition are unchecked. r²SCAN and HSE06 make H a shallow donor in crystalline ZnO, In₂O₃ and β-Ga₂O₃, as H or muonium is observed to be, while DD-PBE0 and HISS put its (+1/−1) level 0.3 eV under β-Ga₂O₃'s conduction edge. In dense amorphous InGaZnO₄ each method makes the lowest H⁺ stabler than the lowest H⁻ up to the conduction edge, in all eight cells, and in HSE06 no neutral atom was stable at any of 58 sites, as measured carriers and muons imply. A hydroxyl beside two trapped electrons, which was searched after that check, is stabler than the cell's lowest H⁺ at the edge in one of them in DD-PBE0 and HISS, and in none in r²SCAN or HSE06. With no bar set, H⁻'s filled level there (at the 50 or so sites where it stood out from the valence band) was on average 27% shallower in HSE06 than a measured state that grows with H but may be OH's, and 3 to 6% deeper in HISS and DD-PBE0. Five of hydrogen's harmonic wavenumbers in crystalline ZnO and In₂O₃ were 5.3% from measured ones in r²SCAN (root mean square, with the stretches' anharmonicity taken out), which just misses our bar of 5%. HSE06's gap of amorphous InGaZnO₄ is 21% under measured ones, and DD-PBE0's and HISS's are 8 to 9% over.", "cell": {"atoms": "Sn38 Zn19 O95", "side_Å": 12.4, "film's_density_g/cm³": 6.33}, "site": "cell 5, site 150, an O that was chosen at random, apart from its cell's others", "cell's_gap_eV": {"r²SCAN": 1.01, "HSE06": 2.07, "DD-PBE0": 2.88, "HISS": 3.04, "HSE06, relaxed": 2.13}, "calculated_static_permittivity_in_the_correction": 14.4, "charges": [{"charge": "+1", "starting_structures": "64, of which 16 went to another place or bonding", "hydrogen_is": "a hydroxyl", "hydrogen": [{"nearest_O_Å": 1.0, "next_O_Å": 1.78, "between_those_O_Å": 2.77, "nearest_O's_metals": "Sn at 2.07 Å (6 O), Sn at 2.13 Å (6 O)", "Bader_charge_e": 0.63}], "from_the_chosen_site_Å": 1.58, "film's_change": {"furthest_move": "Zn by 0.78 Å", "move_over_0.5_Å": "2 Zn and 1 O", "bonds_broken": "1 Sn–O and 2 Zn–O", "bonds_made": "2 Zn–O"}, "atoms_within_3.5_Å_xyz": "H 0.00 0.00 0.00; O 0.60 -0.29 0.75; O -0.69 0.62 -1.52; Sn 1.33 -2.12 0.07; Sn 1.66 1.52 1.13; O 0.06 2.49 0.46; O -0.67 -2.58 -0.07; O 1.49 -1.24 -1.84; O 2.82 0.80 -0.37; O -1.39 -1.11 2.52; Sn -0.94 2.59 -1.44; Sn -0.10 -0.53 -3.07; O -3.04 -1.37 -0.42; Sn -2.22 -2.32 1.15; O 0.91 1.32 3.08", "H's_wavenumbers_cm⁻¹": [3083, 1282, 853], "formation_energy_eV": {"r²SCAN": -1.21, "HSE06": -1.07, "DD-PBE0": -0.72, "HISS": -0.68, "HSE06, relaxed": -1.02}, "of_which_the_images'_correction_in_r²SCAN_eV": 0.1, "to_add_for_a_free_energy_eV": {"for its H, against 0.05 bar of H₂": {"100 °C": 0.44}}}, {"charge": "0", "searched_without": "any start from the hydroxyl beside trapped electrons, which with one electron may be a form too, and the lowest", "starting_structures": "2, of which 2 gave electrons to the conduction band", "no_form": "r²SCAN found none here, and the hybrids weren't tried."}, {"charge": "−1", "searched_as": "H⁻ on metal", "starting_structures": "45, of which 23 gave electrons to the conduction band and 4 went to another place or bonding", "hydrogen_is": "H on metal", "hydrogen": [{"nearest_O_Å": 2.307, "its_metals": "Sn at 1.69 Å (5 O)", "Bader_charge_e": -0.3}], "from_the_chosen_site_Å": 2.94, "film's_change": {"furthest_move": "Sn by 2.14 Å", "move_over_0.5_Å": "1 Sn, 2 Zn and 1 O", "bonds_broken": "3 Sn–O and 2 Zn–O", "bonds_made": "2 Sn–O and 2 Zn–O"}, "atoms_within_3.5_Å_xyz": "H 0.00 0.00 0.00; Sn 0.43 -1.56 -0.49; O -2.14 -0.47 0.74; O 1.84 1.50 -0.44; O -1.36 1.27 -1.77; O 1.00 -0.46 -2.39; O 0.33 -2.11 1.61; Zn -2.31 -0.52 -1.28; Sn 0.71 1.53 -2.26; O 2.47 -1.39 0.07; O -1.29 -2.27 -1.34; Zn 0.89 2.85 0.54; Sn -1.28 -1.20 2.50; O 0.09 2.13 2.25; Sn 3.38 0.46 0.27; Zn -2.93 1.09 1.42; O 2.64 0.30 2.23", "H's_wavenumbers_cm⁻¹": [1952, 825, 652], "highest_filled_Kohn–Sham_level_with_over_8%_on_H,_where_near_or_over_the_valence_edge_eV": {"r²SCAN": -0.79, "HSE06": -1.72, "DD-PBE0": -2.51, "HISS": -2.58, "HSE06, relaxed": -1.79}, "formation_energy_eV": {"r²SCAN": 1.62, "HSE06": 1.53, "DD-PBE0": 1.18, "HISS": 1.22, "HSE06, relaxed": 1.47}, "of_which_the_images'_correction_in_r²SCAN_eV": 0.1, "to_add_for_a_free_energy_eV": {"for its H, against 0.05 bar of H₂": {"100 °C": 0.33}}}, {"charge": "−1", "searched_as": "a hydroxyl beside two trapped electrons", "starting_structures": "127, of which 91 gave electrons to the conduction band, 3 went to another place or bonding and 3 trapped their charge elsewhere in the film", "hydrogen_is": "a hydroxyl", "hydrogen": [{"nearest_O_Å": 0.97, "next_O_Å": 2.07, "between_those_O_Å": 2.99, "nearest_O's_metals": "Zn at 2.05 Å (4 O), Zn at 2.10 Å (5 O), Sn at 2.14 Å (7 O)", "Bader_charge_e": 0.59}], "trapped_electrons": {"of_the_highest_filled_level": "Sn with 3 O has 32% (and gains 1.02 e)"}, "from_the_chosen_site_Å": 2.26, "film's_change": {"furthest_move": "Sn by 1.74 Å", "move_over_0.5_Å": "2 Sn and 2 O", "bonds_broken": "4 Sn–O", "bonds_made": "1 Sn–O and 1 Zn–O"}, "atoms_within_3.5_Å_xyz": "H 0.00 0.00 0.00; O -0.18 -0.10 0.95; O 0.73 -0.51 -1.87; O -1.64 0.96 -0.92; Zn 1.76 -0.48 1.50; Zn -0.74 -2.10 1.23; Sn -2.04 0.91 1.28; O 1.11 2.33 -0.24; O -1.22 -2.15 -0.78; Sn -1.28 -0.58 -2.22; O 1.25 -2.28 0.63; O 2.77 0.18 -0.06; Zn 1.17 -2.30 -1.30; Sn 2.00 1.22 -1.83; Sn -0.89 2.92 -1.10; O -2.34 -1.02 2.23; O 0.22 2.25 -2.65; O -1.74 2.95 0.74", "H's_wavenumbers_cm⁻¹": [3636, 999, 779], "trapped_electrons'_Kohn–Sham_level_eV": {"r²SCAN": -0.15, "HSE06": -0.7, "DD-PBE0": -1.43, "HISS": -1.21, "HSE06, relaxed": -0.81}, "formation_energy_eV": {"r²SCAN": 1.32, "HSE06": 1.31, "DD-PBE0": 0.98, "HISS": 1.24, "HSE06, relaxed": 1.26}, "of_which_the_images'_correction_in_r²SCAN_eV": 0.09, "relaxed_at_+1,_in_r²SCAN_at_the_lower_cutoff": {"over_the_form_given_at_+1_eV": 0.9, "film's_furthest_atom_from_its_first_place_Å": 2.12}}], "level_(+1/−1)_from_the_conduction_edge_eV": {"r²SCAN": 1.26, "HSE06": 1.19, "DD-PBE0": 0.85, "HISS": 0.95, "HSE06, relaxed": 1.14}, "that_level_with_each_form_at_−1_eV": {"searched as H⁻ on metal": {"r²SCAN": 1.42, "HSE06": 1.3, "DD-PBE0": 0.95, "HISS": 0.95, "HSE06, relaxed": 1.25}, "searched as a hydroxyl beside two trapped electrons": {"r²SCAN": 1.26, "HSE06": 1.19, "DD-PBE0": 0.85, "HISS": 0.96, "HSE06, relaxed": 1.14}}, "stable_charge_at_the_conduction_edge,_before_any_hop": {"r²SCAN": "+1", "HSE06": "+1", "DD-PBE0": "+1", "HISS": "+1", "HSE06, relaxed": "+1"}, "those_methods_agree_on_it": true, "notes": ["In the first form at −1, the film doesn't go back once the defect is undone, but in r²SCAN stays 0.35 eV over where it began.", "In the second form at −1, in r²SCAN, the highest filled level lies over the conduction edge or within 0.3 eV of it, so in a larger cell the band may take its electrons.", "In the second form at −1, the film doesn't go back once the defect is undone, but in r²SCAN stays 0.94 eV over where it began."], "note_on_the_runs": "A run of rough relaxations has up to four, with the time of all and the steps of the longest.", "run_times": ["rough r²SCAN relaxations of a search, in our DFT code, 69 runs (152 to 153 atoms): 66 to 2,006 s each on 4 vCPUs (AMD EPYC, AMD EPYC 9755, Intel Xeon).", "relaxations with a learned potential, and not DFT, 2 runs (153 atoms): 5 to 6 s each on one shared H100.", "r²SCAN relaxation and single point, in our DFT code, 6 runs (152 to 153 atoms): 169 to 324 s each on 8 vCPUs (AMD EPYC 9755, Intel Xeon).", "single points in HSE06, DD-PBE0, HISS, with the search for lower states, in our DFT code, 4 runs (152 to 153 atoms): 36 to 52 s each on one H100.", "HSE06 relaxation and single point, in our DFT code, 4 runs (152 to 153 atoms): 22 to 30 s each on one H100.", "r²SCAN force constants by finite differences, in our DFT code, 3 runs (153 atoms): 252 to 495 s each on 8 vCPUs (AMD EPYC 9755).", "the molecule H₂ in each method, in our DFT code (2 atoms): 115 s on 8 vCPUs (AMD EPYC 9755).", "single points in r²SCAN, HSE06, DD-PBE0, HISS, with the search for lower states, in our DFT code (152 atoms): 100 s on one H100.", "single points in HSE06, with the search for lower states, in our DFT code (152 atoms): 33 s on one H100."]}